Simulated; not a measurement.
{"formula": "CsAuI3", "space_group": "I4/mmm", "property": "relaxed structure and ground state", "method": {"name": "MS2", "program": "VASP 6.6.1", "in_general": "The crystal is relaxed with density functional theory in VASP, a plane-wave PAW code, using MS2, a meta-GGA functional, with spin. DFT starts from a learned potential's guess (PET-MAD or PET-OMat) where that lies near the starting structure, and from the starting structure too where the guess goes far. A few collinear magnetic orders are tried wherever a moment survives, and the relaxation keeps the starting symmetry unless such an order lowers it. All this is at 0 K, for perfectly ordered crystals, without zero-point energy, spin–orbit coupling, a Hubbard U or long-range dispersion forces. VASP gives the energies, forces and stresses, and our own optimiser moves the atoms and the cell, with the stress corrected for the finite cutoff. In our tests, runs on one structure settled in states up to 0.17 eV per atom apart, and volumes were up to 8% too small.", "caveats": ["Spin–orbit coupling, which is left out, may narrow this gap. In our tests on 207 iodides, pooled over methods from PBE and r²SCAN to hybrids and G₀W₀, it took 0.2 eV off the gap in the median, and up to 0.5."]}, "structure": {"cell": {"a": 8.252, "c": 12.157}, "sites": [["Cs", "4d", 0, 0.5, 0.25], ["Au", "2a", 0, 0, 0], ["Au", "2b", 0, 0, 0.5], ["I", "4e", 0, 0, 0.2139], ["I", "8h", 0.2711, 0.2711, 0]], "relaxed_in": "MS2", "starting_structure": "a measured one from the Crystallography Open Database", "before_relaxation": {"space_group": "I4/mmm", "cell": {"a": 8.284, "c": 12.092}, "sites": [["Cs", "4d", 0, 0.5, 0.25], ["Au", "2a", 0, 0, 0], ["Au", "2b", 0, 0, 0.5], ["I", "4e", 0, 0, 0.2139], ["I", "8h", 0.2742, 0.2742, 0]]}}, "values": {"volume_Å3_per_atom": 41.39, "density_g_per_cm3": 5.7, "formation_energy_eV_per_atom": -0.752, "band_gap_eV": 0.66, "least_direct_gap_eV": 0.68, "magnetic_order": "none"}, "measured": ["Measured at 297 K: a = 8.284 Å and c = 12.092 Å (Matsushita et al., Acta Crystallographica C, 1997; COD 2006239). The relaxed volume is 0.2% smaller. In the measured cell, the relaxed fractional coordinates put every atom within 0.04 Å of its measured place."], "notes_on_the_results": {"notes": ["Relaxed CsAuI₃: space group I4/mmm, 10 atoms in the primitive cell, 41.39 Å³ per atom, 5.70 g/cm³", "Neighbours: Cs has 12 I (4 at 4.15 and 8 at 4.22 Å) [CsI₁₂ cuboctahedron]. Au1 has 6 I (2 at 2.60 and 4 at 3.16 Å, the nearest two 180° apart). Au2 has 6 I (4 at 2.67 and 2 at 3.48 Å) [AuI₄ square]. I1 has 2 Au at 2.60 and 3.48 Å (180° apart) and 4 Cs at 4.15 Å. I2 has 2 Au at 2.67 and 3.16 Å (180° apart) and 4 Cs at 4.22 Å.", "Formation energy: −0.752 eV per atom, from bcc Cs (space group Im-3m), fcc Au (space group Fm-3m) and solid I₂ (space group Cmce).", "Magnetism: no moments survive from a start with parallel spins.", "Band gap (MS2): 0.66 eV, indirect, from a point near k = (0.43, 0, 0.05) to a point near k = (0.49, 0, 0.08). At their nearest, the two edges' k-points lie 0.05 Å⁻¹ apart. The least direct gap is 0.68 eV, at a point near k = (0.46, 0, 0.08). Spin–orbit coupling, which is left out, may narrow this gap. In our tests on 207 iodides, pooled over methods from PBE and r²SCAN to hybrids and G₀W₀, it took 0.2 eV off the gap in the median, and up to 0.5. Here k is in the reciprocal axes of the conventional cell."]}, "run_times": {"this_calculation": ["VASP, MS2 single point (10 atoms, 16 k-points, spin-polarised, light settings): 4.0 min on 4 vCPUs (AMD EPYC).", "The learned potential PET-OMat, finite-difference Hessian to precondition DFT's relaxation, 2 runs (10 atoms): 8 s each on 4 vCPUs.", "VASP, MS2 relaxation, 2 runs (10 atoms): 2.6 min (3×3×3 k-mesh, 4 steps) and 4.1 min (75 k-points, 3 steps) on 16 vCPUs.", "VASP, MS2 single point with band energies (10 atoms, 75 k-points, bands at 105 k-points): 8.3 min on 16 vCPUs (AMD EPYC).", "Together these used 4.3 vCPU-hours."]}}